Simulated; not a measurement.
{"formula": "V12Co", "space_group": "R-3m", "property": "magnetic ordering temperature, exchange couplings and magnons", "method": {"name": "r²SCAN linear response, with a classical Monte Carlo", "program": "The DFT code and UppASD 6.0.2"}, "notes": ["The spins are turned slightly, with all the electrons free to relax, and the energy is mapped on E = −Σ J e·e over pairs of unit vectors, so a positive J favours parallel spins.", "The Curie–Weiss temperature is much rougher than an ordering temperature, and can have the wrong sign where couplings compete.", "A coupling's neighbours are the number of such pairs that an atom of its first site has, on average.", "An element's sites are numbered as they come in the structure.", "The remaining notes are on the crystal's structure and ground state.", "r²SCAN can give a metal moments that are too large, or that the real one lacks, and can choose the wrong order."], "values": {"curie_temperature_K": 274, "mean_field_temperature_K": 553, "curie_weiss_temperature_K": -573, "model_keeps_the_order": true, "magnon_bandwidth_meV": null, "mean_spins_with_what_they_induce_μB": {"V1": 0.7, "V2": 0.36, "V3": 0.93, "Co": 0.62}, "chief_couplings": [{"pair": "V3–V3", "distance_Å": 2.29, "neighbours": 1, "spins": "parallel", "J_meV": 24.2}, {"pair": "V3–V3", "distance_Å": 4.81, "neighbours": 6, "spins": "parallel", "J_meV": -5.6}, {"pair": "V1–V1", "distance_Å": 2.78, "neighbours": 3, "spins": "parallel", "J_meV": -4.8}, {"pair": "V2–V3", "distance_Å": 2.78, "neighbours": 1, "spins": "opposed", "J_meV": -13.0}, {"pair": "V2–Co", "distance_Å": 2.81, "neighbours": 3, "spins": "parallel", "J_meV": 2.3}, {"pair": "V2–V2", "distance_Å": 2.92, "neighbours": 3, "spins": "parallel", "J_meV": -4.0}, {"pair": "V1–V3", "distance_Å": 3.0, "neighbours": 6, "spins": "opposed", "J_meV": -27.3}, {"pair": "V1–V2", "distance_Å": 4.81, "neighbours": 1, "spins": "parallel", "J_meV": 2.7}, {"pair": "V1–V2", "distance_Å": 4.81, "neighbours": 6, "spins": "parallel", "J_meV": 0.0}]}, "structure": {"cell": {"a": 4.809, "c": 26.233}, "sites": [["V", "6c", 0, 0, 0.1673], ["V", "6c", 0, 0, 0.3505], ["V", "6c", 0, 0, 0.4564], ["V", "18h", 0.165, 0.835, 0.7417], ["Co", "3a", 0, 0, 0]], "relaxed_in": "r²SCAN", "starting_structure": "a calculated one from the Open Quantum Materials Database"}, "ground_state": {"method": "r²SCAN", "program": "dft", "energy_above_hull_meV_per_atom": null, "magnetic_order": "ferrimagnetic"}, "notes_on_the_results": {"notes": ["In this calculation it is a metal. The moment on V4 (0.18 μB) counts as induced, and not as a spin. Induced moments are by Hirshfeld's partitioning. The spins of V2 are given the atoms' own moments, by Hirshfeld's partitioning, since the DFT code's figure for the moment that turns with each is much smaller, or of the other sign. The magnons depend on that choice, and are rough.", "All of one atom's couplings add up to: V1 +141, V2 +7.18, V3 +159, Co +36.5 meV. In such a sum each counts as positive where it favours this order. The model fades them out between 12 and 24 Å, and each sum is of the faded ones, though the chief couplings are given whole. In the model, parallel spins lie 101 meV per spin above this order, with the structure held.", "This order isn't quite stable in the model, but cooling it in UppASD finds nothing that is lower by a thousandth of its energy. But the DFT code, with all the couplings that its k-mesh gives and none faded out, warned that the order is unstable. So it is doubtful that the order holds, though the model keeps it.", "Near its ordering temperature its more weakly coupled spins have lost most of their order, which loosens the ties among the rest. So that temperature is from a second Monte Carlo, on a larger sample that is shaped for the stiffness left there. It is only an estimate, and may be the temperature at which the order spreads across one of that sample's layers. Moments this small change their size as they turn, which the model leaves out, so the temperatures may be wrong by a factor of two or more. Couplings that oppose this order cancel 34% of those that favour it. The Monte Carlo's figure is sensitive to errors in that share. In a ferrimagnet the Curie–Weiss temperature describes only the susceptibility far above the transition, and says little about the transition itself.", "Since this order isn't stable in the model, it has no magnons.", "The response is on a k-mesh of 500 points, with a smearing of 0.1 eV.", "A metal's distant couplings converge slowly. In our test on 142 metals of up to 16 atoms, by the force theorem, a k-mesh 1.5 times as fine, with the couplings faded out by 36 Å, changed the mean-field temperature by a median 1%. It changed those stiffnesses and magnon speeds that we would give as values by a median 3%, and one in ten by over 14%, and it reversed the order's stability against small turns in 9 of the metals.", "The remaining notes are on the crystal's structure and ground state.", "The energy above the hull isn't given, since it didn't pass our checks."]}, "run_times": {"this_property": ["r²SCAN single point (13 atoms, 100 k-points, spin-polarised, light settings): 10 s on 4 vCPUs (AMD EPYC).", "r²SCAN single point with exchange couplings (13 atoms, 500 k-points, spin-polarised): 18 min on 16 vCPUs (Intel Xeon).", "UppASD, classical Heisenberg Monte Carlo temperature scan with the model's ground state (7 spins and 8,097 couplings per cell, supercells of some thousands of spins): 15 min on 4 vCPUs (Intel Xeon).", "UppASD, classical Heisenberg Monte Carlo temperature scan on a larger sample (a supercell of some tens of thousands of spins): 11 min on 16 vCPUs (AMD EPYC).", "Together these used 8.7 vCPU-hours."]}}